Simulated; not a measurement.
{"formula": "Mo2FeCo3", "space_group": "P6_3/mmc", "property": "orbital make-up of the electronic states", "method": {"name": "r²SCAN, with Löwdin's projections of the states", "program": "our DFT code", "known_error": "In our tests on 61 crystals, our DFT code and VASP agreed within 0.05 eV on a centre and 1 point on a share nine times in ten, but another choice of orbitals often changes a share by 10 to 60% of itself, and typically moves a centre by 0.1 eV, or by 0.3 for an early metal's d and 0.7 for a metal's p."}, "notes": ["Our DFT code projects the states on free atoms' orbitals, made orthogonal by Löwdin's method, and our own script averages over energy, so counts and shares are approximate.", "A shell's centre is the mean energy of the middle 80% of its filled states, over all its element's atoms, and its marks are the means around their 10% and 90% points. Its count includes its share of the bonds, so a formally empty shell has one too.", "Energies are from the Fermi level, and states are counted down to −12 eV, or −17 for Mo 4d. A shell may have gaps between its marks, so its centre is a mean and needn't be a level. Weight in a distant band can pull a mark far out, and the centre too.", "Densities of states are of both spins, and are converged to about 5%, except beside narrow peaks and in dips. Those at the Fermi level are averaged over about 0.1 eV, so beside a steep edge they take in its tail.", "The rest of the states lies in shells that aren't named, such as most elements' outer s, or in no orbital, as between the atoms. Most metals' empty p shells aren't projected on, so their neighbours' counts and shares take in part of that weight.", "The remaining notes are on the crystal's structure and ground state.", "r²SCAN puts the magnetic metals Cr, Fe and Co too low in energy beside many of their compounds, so one that has been made can seem unstable, most of all where that element is among its competing phases.", "r²SCAN can give a metal moments that are too large, or that the real one lacks, and can choose the wrong order."], "structure": {"cell": {"a": 4.764, "c": 7.593}, "sites": [["Mo", "4f", "1/3", "2/3", 0.0561], ["Fe", "2a", 0, 0, 0], ["Co", "6h", 0.8292, 0.6584, 0.25]], "relaxed_in": "r²SCAN", "starting_structure": "a calculated one from the Alexandria database"}, "values": {"filled_shells": {"Mo 4d": {"electrons_per_atom": 5.4, "centre_eV": -2.46, "lower_mark_eV": -5.0, "upper_mark_eV": -0.5}, "Fe 3d": {"electrons_per_atom": 6.7, "centre_eV": -2.99, "lower_mark_eV": -5.0, "upper_mark_eV": -0.9}, "Co 3d": {"electrons_per_atom": 7.7, "centre_eV": -2.78, "lower_mark_eV": -4.7, "upper_mark_eV": -0.8}}, "states_at_the_fermi_level_per_eV_per_atom": 1.03, "mean_states_per_eV_per_atom_in_ranges_from_the_fermi_level": {"−1.5 to 0 eV": 1.1, "−0.3 to 0 eV": 1.04, "0 to 0.3 eV": 0.94, "0 to 1.5 eV": 0.91}, "shares_at_the_fermi_level_percent": {"Co 3d": 50, "Mo 4d": 36, "Fe 3d": 8, "the rest": 6}, "states_at_the_fermi_level_per_eV_per_atom_of_its_element": {"Mo 4d": 1.11, "Fe 3d": 0.5, "Co 3d": 1.02}}, "ground_state": {"method": "r²SCAN", "program": "our DFT code", "energy_above_hull_meV_per_atom": 147, "magnetic_order": "ferromagnetic"}, "notes_on_the_results": {"notes": ["Within 1.5 eV of the Fermi level the density of states, per eV and atom and averaged over about 0.1 eV, is highest (1.29) at −0.50 eV. Within 1.5 eV of the Fermi level it is lowest (0.75) at +0.65 eV."]}, "run_times": {"this_property": ["Our DFT code, r²SCAN single point with density of states (12 atoms, 405 k-points, 2,304-point k-mesh for the density of states, spin-polarised): 24 s on 16 vCPUs (AMD EPYC)."]}}